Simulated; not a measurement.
{"formula": "Mg3NiPd2In3", "space_group": "P-62m", "property": "orbital make-up of the electronic states", "method": {"name": "r²SCAN, with Löwdin's projections of the states", "program": "our DFT code", "known_error": "In our tests on 61 crystals, our DFT code and VASP agreed within 0.05 eV on a centre and 1 point on a share nine times in ten, but another choice of orbitals often changes a share by 10 to 60% of itself, and typically moves a centre by 0.1 eV, or by 0.3 for an early metal's d and 0.7 for a metal's p."}, "notes": ["Our DFT code projects the states on free atoms' orbitals, made orthogonal by Löwdin's method, and our own script averages over energy, so counts and shares are approximate.", "A shell's centre is the mean energy of the middle 80% of its filled states, over all its element's atoms, and its marks are the means around their 10% and 90% points. Its count includes its share of the bonds, so a formally empty shell has one too.", "Energies are from the Fermi level, and states are counted down to −12 eV, or −17 for In 5s and In 5p. A shell may have gaps between its marks, so its centre is a mean and needn't be a level. Weight in a distant band can pull a mark far out, and the centre too.", "Densities of states are of both spins, and are converged to about 5%, except beside narrow peaks and in dips. Those at the Fermi level are averaged over about 0.1 eV, so beside a steep edge they take in its tail.", "The rest of the states lies in shells that aren't named, such as most elements' outer s, or in no orbital, as between the atoms. Most metals' empty p shells aren't projected on, so their neighbours' counts and shares take in part of that weight.", "These states are calculated without spin–orbit coupling, which would split In 5p."], "structure": {"cell": {"a": 7.578, "c": 3.258}, "sites": [["Mg", "3f", 0.3914, 0, 0], ["Ni", "1a", 0, 0, 0], ["Pd", "2d", "1/3", "2/3", 0.5], ["In", "3g", 0.7288, 0, 0.5]], "relaxed_in": "r²SCAN", "starting_structure": "a calculated one from the Alexandria database"}, "values": {"filled_shells": {"Ni 3d": {"electrons_per_atom": 9.0, "centre_eV": -1.72, "lower_mark_eV": -2.7, "upper_mark_eV": -0.9}, "Pd 4d": {"electrons_per_atom": 9.5, "centre_eV": -3.08, "lower_mark_eV": -4.1, "upper_mark_eV": -2.0}, "In 5s": {"electrons_per_atom": 1.4, "centre_eV": -5.78, "lower_mark_eV": -8.4, "upper_mark_eV": -1.5}, "In 5p": {"electrons_per_atom": 2.6, "centre_eV": -3.13, "lower_mark_eV": -6.6, "upper_mark_eV": -0.5}}, "states_at_the_fermi_level_per_eV_per_atom": 0.35, "mean_states_per_eV_per_atom_in_ranges_from_the_fermi_level": {"−1.5 to 0 eV": 0.54, "−0.3 to 0 eV": 0.36, "0 to 0.3 eV": 0.33, "0 to 1.5 eV": 0.31}, "shares_at_the_fermi_level_percent": {"In 5p": 43, "Ni 3d": 13, "In 5s": 8, "Pd 4d": 8, "the rest": 27}, "states_at_the_fermi_level_per_eV_per_atom_of_its_element": {"Ni 3d": 0.41, "Pd 4d": 0.12, "In 5s": 0.088, "In 5p": 0.45}}, "ground_state": {"method": "r²SCAN", "program": "our DFT code", "energy_above_hull_meV_per_atom": 13, "magnetic_order": "none"}, "notes_on_the_results": {"notes": ["Within 1.5 eV of the Fermi level the density of states, per eV and atom and averaged over about 0.1 eV, is highest (1.31) at the lower end of that range. Within 1.5 eV of the Fermi level it is lowest (0.26) at +0.85 eV."]}, "run_times": {"this_property": ["Our DFT code, r²SCAN single point with density of states (9 atoms, 396 k-points, 2,000-point k-mesh for the density of states): 20 s on 16 vCPUs (AMD EPYC)."]}}